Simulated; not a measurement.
{"formula": "HfNi2Pt", "space_group": "P4/mmm", "property": "optical response and colour of a metal", "method": {"name": "r²SCAN", "program": "dft", "known_error": "In our tests on 21 metals, its reflectance near 633 nm missed the measured one by 4 percentage points in the median, but by 19 to 28 in copper, TiN and AuAl₂, and in an earlier test by 38 in VN."}, "notes": ["The spectrum is that of independent particles, without local fields or spin–orbit coupling. The free electrons' damping isn't calculated, but taken as 0.1 eV. The transitions between bands are smeared by 0.1 eV, and their lifetimes, which would smooth peaks and dips, are left out.", "A reflectance is a flat surface's at normal incidence, and the colour is that of its mirror reflection in daylight. They and ε are means over polarisations. The film is free-standing and has that mean ε, and the sunlight is AM1.5G. The sphere is far smaller than the wavelength, and a value for a range is a mean over photon energy.", "The lowest plasmon is taken as the first energy at which ε₁ rises through zero with an ε₂ under 2, or under 5 if that zero is sharp. The strongest peak of energy loss can lie far higher. Over 8 eV ε₁ often grazes zero, so the plasmon can be many eV wide, and another zero could have counted. Its energy hasn't been tested against measurement."], "structure": {"cell": {"a": 3.844, "c": 3.746}, "sites": [["Hf", "1a", 0, 0, 0], ["Ni", "2e", 0, 0.5, 0.5], ["Pt", "1c", 0.5, 0.5, 0]], "relaxed_in": "r²SCAN", "starting_structure": "a calculated one from the Alexandria database"}, "values": {"unscreened_plasma_energy_of_free_electrons_eV": 2.59, "least_unscreened_plasma_energy_over_polarisations_eV": 2.25, "polarisation_of_plasmon_and_onset": "across c", "lowest_plasmon_eV": 9.02, "interband_onset_eV": 0.66, "reflectance_percent": {"450 nm": 61, "550 nm": 61, "633 nm": 59, "650 nm": 59}, "permittivity_at_633_nm": {"ε1": 17, "ε2": 38}, "interband_ε2": {"0.5 eV": 0.21, "0.75 eV": 1.5, "1 eV": 11, "1.25 eV": 24, "1.5 eV": 39, "2 eV": 38, "3 eV": 27, "5 eV": 8.0}, "colour_CIELAB": {"L*": 82, "a*": 0, "b*": 0, "C*": 0}, "sunlight_absorbed_by_an_opaque_piece_percent": 42, "daylight_through_a_10_nm_film_percent": 11, "width_of_hyperbolic_range_eV": 0.0, "absorption_of_a_small_sphere_in_water_um2_per_um3": {"400 to 700 nm": 7.5, "700 to 1350 nm": 1.6}, "mean_interband_ε2_from_800_to_2500_nm": 15}, "ground_state": {"method": "r²SCAN", "program": "dft", "energy_above_hull_meV_per_atom": 7, "magnetic_order": "none"}, "notes_on_the_results": {"notes": ["The free electrons' plasma energy is 2.59 eV (2.7 across c and 2.2 along c). The plasmon is given for light polarised across c, where the crystal conducts best. That polarisation's ε₁ first rises through zero at 0.46 eV, but with an ε₂ of 7.7 that is too damped to count as a plasmon. The lowest zero that is sharp, or has little loss, is the plasmon at 9.02 eV.", "Up to 8 eV, the mean ε₂ of the transitions between bands has a local peak of 44 at 1.7 eV. For light polarised across c, the ε₂ of the transitions between bands first reaches 1 at 0.66 eV. A clear window, in which it stays under 1 just above the plasmon, is looked for only where the plasmon lies under 5 eV.", "At 633 nm, depending on the polarisation, it reflects 61% across c and 56% along c, a contrast of 4 points by the unrounded values.", "The absorption of a small sphere of it in water has no strong, clear peak between 0.5 and 5 eV, but rises to 66 μm² per μm³ by 5 eV. The sphere's plasmon needs ε₁ near −3.5 and a small ε₂.", "From 0.37 eV to 0.45 eV, ε₁ is negative for one polarisation and positive for another, and that is the widest of several such stretches. But to count as hyperbolic it has to be larger in size than ε₂ in both, and no such range is 0.05 eV wide. Within that stretch it comes nearest at 0.41 eV, where ε is −8.9 + 10i across c and 6.8 + 7.0i along c.", "The remaining notes are on the crystal's structure and ground state.", "The crystal lies 7 meV per atom above another structure of this formula, one built by analogy with a form of HfTiNi₂, in space group Cmcm."]}, "run_times": {"this_property": ["r²SCAN single point with independent-particle optics (4 atoms, 1,024 k-points, 80 bands, k·p interpolation between the k-points): 60 s on 4 vCPUs (AMD EPYC)."]}}